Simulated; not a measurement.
{"formula": "La4Bi2S9", "space_group": "Pnma", "property": "point defect", "of": {"defect": "La vacancy", "site": ["La", "4c", 0.3206, 0.25, 0.2674]}, "method": {"name": "HSE06 supercell at one k-point, with the atoms held where r²SCAN+rVV10 left them after a search in PBEsol, and corrected for its size", "program": "VASP 6.6.1, with our DFT code for the band gap and the permittivities, and pydefect 0.10.1 for the correction"}, "notes": ["Charges from +3 to −3 were calculated, in a supercell of 180 atoms whose images lie 12.1 Å apart. There, at one mean-value k-point, away from Γ, VASP relaxed 55 defect structures with PBEsol, and then, with r²SCAN+rVV10, the best at each charge that the defect held. A relaxation stops, often at its first step in the second functional, once it is predicted to gain under 4 meV more in the first or 8 meV in the second, and that gain is counted. One that runs out of steps may have up to 50 meV left. The size correction (after Kumagai and Oba) uses a static permittivity of 23 to 30 by axis. Of three sites it is on the one that is lowest at a charge of −3, by 0.14 and 0.52 eV in PBEsol. Its other charges were started only there, and on another site its levels may differ. Of the four sites that La has, only three were calculated.", "Only the nearest neighbours are listed, so longer bonds may be left out."], "caution": "Some of these results are doubtful; see the notes after them.", "values": {"host_band_gap_eV": 1.71, "stable_charges": [3, 1, -1, -3], "transition_levels": [{"charges": "+3/+1", "above_valence_band_eV": 0.49, "below_conduction_band_eV": 1.22}, {"charges": "+1/-1", "above_valence_band_eV": 0.75, "below_conduction_band_eV": 0.95}, {"charges": "-1/-3", "above_valence_band_eV": 0.83, "below_conduction_band_eV": 0.88}]}, "structure": {"cell": {"a": 28.467, "b": 4.025, "c": 12.907}, "sites": [["La", "4c", 0.0509, 0.25, 0.2444], ["La", "4c", 0.1866, 0.25, 0.1124], ["La", "4c", 0.3075, 0.25, 0.9319], ["La", "4c", 0.3206, 0.25, 0.2674], ["Bi", "4c", 0.0606, 0.25, 0.5742], ["Bi", "4c", 0.4344, 0.25, 0.4445], ["S", "4c", 0.1341, 0.25, 0.9013], ["S", "4c", 0.1453, 0.25, 0.322], ["S", "4c", 0.1574, 0.25, 0.598], ["S", "4c", 0.2558, 0.25, 0.7358], ["S", "4c", 0.2687, 0.25, 0.469], ["S", "4c", 0.3881, 0.25, 0.6286], ["S", "4c", 0.4396, 0.25, 0.2115], ["S", "4c", 0.4602, 0.25, 0.9049], ["S", "4c", 0.4987, 0.25, 0.6119]], "relaxed_in": "r²SCAN+rVV10", "starting_structure": "a calculated one from the Materials Project"}, "ground_state": {"method": "r²SCAN+rVV10", "program": "our DFT code", "energy_above_hull_meV_per_atom": 13, "magnetic_order": "none"}, "notes_on_the_results": {"notes": ["VASP then ran HSE06 on eight of the defect's structures and on the perfect cell, with the atoms held. Those are the states that were stable in r²SCAN or might become so, and the hybrid hasn't tested any other charge. The valence-band top is the perfect cell's highest level, moved by r²SCAN's step from its k-point to the true top, and the gap of 1.7 eV is HSE06's by our DFT code. These values leave out spin–orbit coupling, which narrows the ground state's gap by 0.03 eV.", "As the Fermi level rises through the gap, the defect's charge goes from +3 to +1, then −1, then −3. (+3/+1) lies 0.49 eV above the valence-band top and 1.22 eV below the conduction-band bottom. It takes more than one electron at once (negative U), and there the charge +2 lies 0.35 eV higher. (+1/−1) lies 0.75 eV above the valence-band top and 0.95 eV below the conduction-band bottom. It takes more than one electron at once (negative U), and there the charge 0 lies 0.48 eV higher. (−1/−3) lies 0.83 eV above the valence-band top and 0.88 eV below the conduction-band bottom. It takes more than one electron at once (negative U), and there the charge −2 lies 0.33 eV higher.", "Counting from the valence-band top, the study from r²SCAN+rVV10's energies, in the same gap, has (+3/+1) at 0.41 eV; (+1/−1) at 0.65 eV; (−1/−3) at 0.72 eV. Not all of that study's levels are settled.", "At a charge of −3, its 8 nearest S (at first 2.95 to 3.46 Å away) move about 0.15 Å outwards. At a charge of −1, its 8 nearest S (at first 2.95 to 3.46 Å away) move by up to 0.2 Å outwards and 0.2 Å inwards, and two S have formed a bond of 2.12 Å. At a charge of +1, its 8 nearest S (at first 2.95 to 3.46 Å away) move by up to 0.1 Å outwards and 0.2 Å inwards, and 4 atoms have between them formed 2 S–S bonds of 2.12 Å. At a charge of +3, one S atom nearby moves 1.0 Å towards the site, and then has 1 S at 2.09 Å, while 4 other S atoms move 0.5 to 0.8 Å, and 6 atoms have between them formed 3 S–S bonds of 2.09 to 2.11 Å.", "At a charge of −1 or above, the vacancy's holes can bond the anions around it in many ways. So further starting structures brought those anions together, or moved one towards the empty site. The most promising new structures, if any, were also relaxed in r²SCAN+rVV10, and count where it finds them clearly lower. A still lower one isn't ruled out. Much of the conduction-band bottom lies on La, whose 4f levels r²SCAN+rVV10 misplaces, so the defect's levels are less sure than usual.", "The remaining notes are on the crystal's structure and ground state.", "Spin–orbit coupling narrows the gap in r²SCAN+rVV10 little, if at all. In our tests on such compounds of Pb, Bi or Po, that gap was typically 20 to 30% narrower than HSE06's, which may itself be too wide."], "on_the_method": {"known_error": "This sort of defect wasn't checked systematically, but donors' levels deeper than 0.1 eV were 0.3 eV from measured ones on average, and anion vacancies' 0.5 eV."}}, "run_times": {"this_property": ["Our DFT code, r²SCAN single point, 2 runs (60 atoms): 23 s (10 k-points) and 47 s (28 k-points) on 16 vCPUs (AMD EPYC).", "Our DFT code, r²SCAN single point with band energies, 2 runs (60 atoms, 10 k-points): 35 s (bands at 9 k-points) and 99 s (bands at 40 k-points) on 16 vCPUs (AMD EPYC).", "Our DFT code, HSE06 single point (60 atoms, 6 k-points): 12 min on 32 vCPUs (AMD EPYC).", "Our DFT code, r²SCAN single point with band energies (60 atoms, 21 k-points, bands at 4 k-points): 21 s on 16 vCPUs (AMD EPYC).", "Our DFT code, r²SCAN DFPT Γ-point phonons, permittivity and Born charges with their ground state (60 atoms, 16 k-points, further k-points of its own for the field's response): 15 min on 16 vCPUs (AMD EPYC).", "pydefect, finite-size charge corrections, 75 runs: 2 to 11 s each on 4 vCPUs, summing to 4.7 min.", "Its runs, timed or not, include those on the perfect crystal, and the semilocal search for the defect's structures."]}}